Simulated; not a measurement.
{"formula": "CaZn2As2", "space_group": "P-3m1", "property": "point defect", "of": {"defect": "Zn on Ca's site"}, "method": {"name": "HSE06 supercell at one k-point, with the atoms held where r²SCAN left them after a search in PBEsol, and corrected for its size", "program": "VASP 6.6.1, with our DFT code for the band gap and the permittivities, and pydefect 0.10.1 for the correction", "known_error": "This sort of defect wasn't checked systematically, but donors' levels deeper than 0.1 eV were 0.3 eV from measured ones on average, and anion vacancies' 0.5 eV."}, "notes": ["Charges from +2 to −2 were calculated, in a supercell of 50 atoms whose images lie 10.0 Å apart. There, at one mean-value k-point, away from Γ, VASP relaxed 19 defect structures with PBEsol, and then, with r²SCAN, the best at each charge that the defect held. A relaxation stops, often at its first step in the second functional, once it is predicted to gain under 4 meV more in the first or 8 meV in the second, and that gain is counted. One that runs out of steps may have up to 50 meV left. The size correction (after Kumagai and Oba) uses a static permittivity of 18 to 21 by axis.", "An electron that might trap itself beside it wasn't sought. Only the nearest neighbours are listed, so longer bonds may be left out."], "caution": "Some of these results are doubtful; see the notes after them.", "values": {"host_band_gap_eV": 1.28, "stable_charges": [0, -1], "transition_levels": [{"charges": "0/-1", "above_valence_band_eV": 0.88, "below_conduction_band_eV": 0.4}]}, "structure": {"cell": {"a": 4.146, "c": 6.99}, "sites": [["Ca", "1a", 0, 0, 0], ["Zn", "2d", "1/3", "2/3", 0.3691], ["As", "2d", "1/3", "2/3", 0.7404]], "relaxed_in": "r²SCAN", "starting_structure": "a measured one from the Crystallography Open Database"}, "ground_state": {"method": "r²SCAN", "program": "our DFT code", "energy_above_hull_meV_per_atom": 0, "magnetic_order": "none"}, "notes_on_the_results": {"notes": ["VASP then ran HSE06 on three of the defect's structures and on the perfect cell, with the atoms held. Those are the states that were stable in r²SCAN or might become so, and the hybrid hasn't tested any other charge. The valence-band top is the perfect cell's highest level, moved by r²SCAN's step from its k-point to the true top, and the gap of 1.3 eV is HSE06's by our DFT code.", "A carrier is widely spread in the hybrid. In so small a cell its exchange with itself and the size correction then make its level too deep, so that isn't settled.", "A charge of −2 isn't counted, since its last carriers are probably the band's own, which only so small a cell holds near the defect.", "As the Fermi level rises through the gap, the defect's charge seems to go from 0 to −1, then −2. (0/−1) lies 0.88 eV above the valence-band top and 0.40 eV below the conduction-band bottom. (−1/−2) isn't settled, and came out 1.13 eV above the valence-band top and 0.15 eV below the conduction-band bottom. No positive state was found to be stable in the gap.", "Counting from the valence-band top, the study from r²SCAN's energies, in the same gap, has (0/−1) at 0.88 eV.", "At a charge of 0, it has 3 As at 2.46 to 2.52 Å and 3 Zn at 2.77 to 3.61 Å, where Ca had 6 As at 3.00 Å and 6 Zn at 3.52 Å (of which 3 Zn are now 3.82 to 4.47 Å away and 3 As are now 3.68 to 3.87 Å away), and lies 1.1 Å off the site. At a charge of −1, with one unpaired electron and 44% of the atoms' spin on one Zn, it has 6 As at 2.90 to 2.95 Å and 6 Zn at 3.49 to 3.53 Å, where Ca had 6 As at 3.00 Å and 6 Zn at 3.52 Å. At a charge of −2, it has 6 As at 2.84 to 2.98 Å and 6 Zn at 3.44 to 3.50 Å, where Ca had 6 As at 3.00 Å and 6 Zn at 3.52 Å.", "At a charge of −2 a carrier has a wide orbital, which in so small a cell gains up to 0.13 eV too much by exchange with itself, so it may be bound that much less.", "That near the conduction-band bottom, and at so high a charge, (−1/−2) may not lie in the gap at all, given the error of the correction for the cell's size.", "The remaining notes are on the crystal's structure and ground state.", "At its size, the gap in r²SCAN is typically 20 to 40% too narrow, by our tests, and can be under half the real one."]}, "run_times": {"this_property": ["Our DFT code, r²SCAN single point (5 atoms, 144 k-points): 6 s on 4 vCPUs (AMD EPYC).", "Our DFT code, HSE06 single point with band energies (5 atoms, 196 k-points, bands at 1 k-point): 22 s on 16 vCPUs (AMD EPYC).", "Our DFT code, r²SCAN single point with band energies (5 atoms, 240 k-points, bands at 4 k-points): 5 s on 4 vCPUs (AMD EPYC).", "Our DFT code, r²SCAN DFPT Γ-point phonons, permittivity and Born charges with their ground state (5 atoms, 243 k-points, 1,125-point k-mesh for the density and further k-points of its own for the field's response): 39 s on 16 vCPUs (AMD EPYC).", "pydefect, finite-size charge corrections, 20 runs: 2 to 4 s each on 4 vCPUs (AMD EPYC), summing to 46 s.", "Its runs, timed or not, include those on the perfect crystal, and the semilocal search for the defect's structures."]}}